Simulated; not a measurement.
{"formula": "RbAcNb2O7", "space_group": "P4/mmm", "property": "relaxed structure and formation energy", "method": {"name": "r²SCAN", "program": "dft", "known_error": "On oxides and halides in our tests, it missed measured formation enthalpies by 0.07 eV per atom and volumes by 1% on average."}, "notes": ["A learned potential took the relaxation's first steps, and DFT finished it. No distortion of lower symmetry was looked for, except any that an order of spins or orbitals brings, so the crystal may be unstable against one.", "The values with spin–orbit coupling rest on a further run, with no atom moved. All the others leave it out.", "The hull is built from a list of measured and predicted phases of these elements, in the same method. Most of those were relaxed by a learned potential and then loosely by DFT, which in a few left the potential's cell as it was.", "In our tests the cohesive energies of 22 transition metals missed by 0.4 eV per atom on average, and a compound carries its elements' errors in proportion.", "A label such as O1 counts that element's sites, in the structure's order.", "The formation energy is relative to bcc Rb, fcc Ac, bcc Nb and O₂ molecules.", "Our list of phases has no other structure of this formula, so none was compared.", "Actinium has no stable isotope, so this crystal is radioactive.", "The gap in r²SCAN is typically 20 to 30% too narrow, by our tests.", "With spin–orbit coupling a gap in r²SCAN is usually too narrow, so it needn't be nearer the real one than the gap without."], "structure": {"cell": {"a": 3.904, "c": 11.283}, "sites": [["Rb", "1a", 0, 0, 0], ["Ac", "1b", 0, 0, 0.5], ["Nb", "2h", 0.5, 0.5, 0.2907], ["O", "1d", 0.5, 0.5, 0.5], ["O", "2h", 0.5, 0.5, 0.134], ["O", "4i", 0, 0.5, 0.3276]], "relaxed_in": "r²SCAN", "before_relaxation": {"source": "a calculated one from the Alexandria database", "space_group": "P4/mmm", "cell": {"a": 3.953, "c": 11.467}, "sites": [["Rb", "1a", 0, 0, 0], ["Ac", "1b", 0, 0, 0.5], ["Nb", "2h", 0.5, 0.5, 0.2932], ["O", "1d", 0.5, 0.5, 0.5], ["O", "2h", 0.5, 0.5, 0.1359], ["O", "4i", 0, 0.5, 0.3303]]}}, "values": {"formation_energy_eV_per_atom": -3.104, "energy_above_hull_meV_per_atom": 3, "cohesive_energy_eV_per_atom": 6.47, "band_gap_eV": 2.07, "gap_is_direct": false, "least_direct_gap_eV": 2.3, "density_g_per_cm3": 5.89, "volume_Å3_per_atom": 15.64, "magnetic_order": "none", "formation_energy_with_spin_orbit_eV_per_atom": -3.102, "band_gap_with_spin_orbit_eV": 1.97, "least_direct_gap_with_spin_orbit_eV": 2.18, "dimensions_of_bonding": 3, "is_polar": false, "nearest_neighbours_Å": {"Nb–O": 1.77, "Ac–O": 2.76, "Rb–O": 3.15}, "neighbours": {"Rb": "8 O at 3.15 Å [distorted RbO₈ cube]", "Ac": "12 O at 2.76 Å [AcO₁₂ cuboctahedron]", "Nb": "6 O (1 at 1.77, 4 at 2.00 and 1 at 2.36 Å) [NbO₆ octahedron, uneven bonds, angles 78 to 102°]", "O1": "2 Nb at 2.36 Å (180° apart) and 4 Ac at 2.76 Å", "O2": "1 Nb at 1.77 Å and 4 Rb at 3.15 Å", "O3": "2 Nb at 2.00 Å (156° apart) and 2 Ac at 2.76 Å"}, "shortest_distances_of_other_pairs_Å": {"Ac–Nb": 3.63, "Rb–Rb": 3.9, "Ac–Ac": 3.9, "Nb–Nb": 3.9}, "lowest_mixture_of_other_formulas": [{"formula": "AcNbO4", "space_group": "I4_1/a", "share_of_atoms": 0.545, "formation_energy_eV_per_atom": -3.424, "structure_is_by_analogy": true}, {"formula": "RbNbO3", "space_group": "P-1", "share_of_atoms": 0.455, "formation_energy_eV_per_atom": -2.728, "structure_is_from": "the Materials Project"}], "energy_above_that_mixture_meV_per_atom": 3}, "notes_on_the_results": {"notes": ["Through its 12 O, Ac shares faces with 4 Ac and 8 Nb, and corners with 4 Ac. Through its 6 O, Nb shares faces with 4 Ac, and corners with 5 Nb (Nb–O–Nb 156 to 180°). That count leaves out Rb.", "No moments survive from a start with parallel spins.", "The band gap is indirect, from A to Γ. The least direct gap lies at Γ."]}, "run_times": {"relaxation_and_ground_state": ["The learned potential PET-MAD, first guess at the structure, which DFT may not use (11 atoms): 16 s on 4 vCPUs (Intel Xeon).", "r²SCAN single point, 3 runs (11 atoms): from 7 s (32 k-points) to 33 s (50 k-points, spin-polarised) on 4 vCPUs (Intel Xeon), summing to 62 s.", "r²SCAN relaxation (11 atoms, 50 k-points, 7 steps): 55 s on 4 vCPUs (Intel Xeon).", "r²SCAN single point with band energies, 2 runs (11 atoms, 50 k-points): 6 s (bands at 12 k-points) and 14 s (bands at 44 k-points) on 4 vCPUs.", "r²SCAN+SOC single point with band energies (11 atoms, 32 k-points, bands at 9 k-points): 80 s on 4 vCPUs (Intel Xeon).", "r²SCAN+SOC single point with band energies (11 atoms, 32 k-points, with a search for the band edges over many further k-points): 59 s on 16 vCPUs (Intel Xeon).", "Together these used 31 vCPU-minutes."]}}